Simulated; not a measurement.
{"formula": "Tl3VS4", "space_group": "I-43m", "property": "the gap and the moments in HISS, a hybrid with two range separations", "method": {"name": "a middle-range hybrid, starting from the crystal as relaxed in r²SCAN+rVV10", "program": "dft", "run_in": "HISS", "in_general": "HISS has exact exchange only at middle range (Lucero et al., 2012). Spin–orbit coupling and zero-point motion are left out. Allowing for those, in our tests it usually beat HSE06 in main-group semiconductors above 1.5 eV (tetrahedral ones mostly within 0.3), copper and silver halides, and wide-gap ionic crystals, though there it stays too narrow. Narrower gaps were too wide, and transition-metal oxides' by up to 3 eV. The DFT code gives the levels and the moments, and our own scripts find the band edges among them.", "caveats": ["Spin–orbit coupling, which is left out, may narrow this gap. In our tests on 202 insulators with thallium, pooled over methods from PBE and r²SCAN to hybrids and G₀W₀, it took 0.15 eV off the gap in the median, and up to 1.0.", "The authors of HISS fitted its three parameters partly to the band gaps of a small set of solids, and this crystal may have been among them."]}, "notes": ["The DFT code calculated the crystal as relaxed in r²SCAN+rVV10, with no atom moved, in HISS, which has exact exchange only at middle range, on PBE: at most 36%, where two electrons are 0.8 Å apart, and none where they meet or are far apart."], "structure": {"cell": {"a": 7.503}, "sites": [["Tl", "6b", 0, 0.5, 0.5], ["V", "2a", 0, 0, 0], ["S", "8c", 0.1657, 0.1657, 0.1657]], "relaxed_in": "r²SCAN+rVV10", "starting_structure": "a measured one from the Crystallography Open Database"}, "values": {"band_gap_by_HISS_in_eV": 3.02, "excess_of_the_least_direct_gap_over_the_band_gap_by_HISS_in_eV": 0}, "notes_on_the_results": {"notes": ["Band gap (HISS): 3.02 eV, direct, at N. Spin–orbit coupling, which is left out, may narrow this gap. In our tests on 202 insulators with thallium, pooled over methods from PBE and r²SCAN to hybrids and G₀W₀, it took 0.15 eV off the gap in the median, and up to 1.0. r²SCAN+rVV10's own gap is 2.11 eV, and direct."]}, "run_times": {"this_calculation": ["HISS single point (8 atoms, 4×4×4 k-mesh): 15 s on 16 vCPUs (AMD EPYC)."]}}